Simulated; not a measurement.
{"formula": "Na5Cu3HAs4O16", "space_group": "P-1", "property": "Bader charges", "method": {"name": "r²SCAN+U (U = 3 eV on Cu), with Bader's analysis of the density", "program": "our DFT code", "known_error": "In our tests on over 100 crystals, our DFT code's and VASP's mean charges of an element differed by 0.01 e in the median, and by about 0.3 e at most, in perchlorates, where our DFT code's match a calculation with all the electrons."}, "notes": ["Sites are numbered by element in the order of the structure's list, and are given only where an element's atoms differ by 0.05 e or more.", "A Bader charge is not an oxidation state: in a salt it's usually smaller, and in an alloy it also counts how the atoms share the space.", "Our own script averages the atoms' charges, and gives any maximum of the density on a bond between two like atoms of a non-metal or metalloid to those atoms.", "The remaining notes are on the crystal's structure and ground state.", "In our tests on ten oxides and oxychlorides of divalent Cu, the gap in r²SCAN with a U missed measured ones by 0.4 eV on average, and was from 1.0 too narrow to 0.4 too wide.", "r²SCAN+U can choose the wrong magnetic order, or give one to a crystal that really has none."], "structure": {"cell": {"a": 5.277, "b": 8.518, "c": 9.288, "alpha": 63.7, "beta": 89.7, "gamma": 74.74}, "sites": [["Na", "1a", 0, 0, 0], ["Na", "2i", 0.2977, 0.4503, 0.2652], ["Na", "2i", 0.3425, 0.3557, 0.6378], ["Cu", "1f", 0.5, 0, 0.5], ["Cu", "2i", 0.1718, 0.7469, 0.7939], ["H", "1d", 0.5, 0, 0], ["As", "2i", 0.067, 0.8221, 0.4242], ["As", "2i", 0.2574, 0.3097, 0.9776], ["O", "2i", 0.0292, 0.0075, 0.2452], ["O", "2i", 0.0722, 0.6635, 0.0118], ["O", "2i", 0.215, 0.6344, 0.4051], ["O", "2i", 0.2259, 0.2009, 0.5028], ["O", "2i", 0.2618, 0.8384, 0.5632], ["O", "2i", 0.2828, 0.499, 0.8103], ["O", "2i", 0.3565, 0.1478, 0.9099], ["O", "2i", 0.4244, 0.253, 0.1527]], "relaxed_in": "r²SCAN+U (U = 3 eV on Cu)", "starting_structure": "a calculated one from the Materials Project"}, "values": {"mean_charges_e": {"Na": 0.89, "Cu": 1.28, "H": 0.66, "As": 2.8, "O": -1.26}, "charges_of_unlike_sites_e": {"O1": -1.23, "O2": -1.25, "O3": -1.31, "O4": -1.25, "O5": -1.22, "O6": -1.27, "O7": -1.3, "O8": -1.24}, "mean_basin_volumes_Å3": {"Na": 8.5, "Cu": 10.5, "H": 1.2, "As": 7.7, "O": 15.8}}, "ground_state": {"method": "r²SCAN+U", "program": "our DFT code", "energy_above_hull_meV_per_atom": 0, "magnetic_order": "antiferromagnetic"}, "run_times": {"this_property": ["Our DFT code, r²SCAN+U single point with Bader charges (58 atoms, 60 k-points, spin-polarised): 3.3 min on 16 vCPUs (Intel Xeon)."]}}